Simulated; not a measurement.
{"material": "amorphous SiO₂/largely crystalline HfO₂ with an oxide layer of 50% Dy and 50% La, at 3.6×10¹⁴ cations/cm²", "family": "thinner and thicker dipole layers between amorphous silica and largely crystalline hafnia", "design": {"dopant": "La", "codopant": "Dy", "share": 50, "cations": 4}, "added_cations_1e14_per_cm2": {"Dy": 1.81, "La": 1.81}, "method": "Learned potentials made this structure. NEP89 quenched the two films, and PET-MAD relaxed them, and then, with every mass set to 25 u, melted the middle of the stack at 5000 K, held it at 3200 K for 4.5 ps, cooled it to 1400 K in 9 ps and then to 100 K, and relaxed it. r²SCAN in our DFT code at 500 eV (PAW, Γ point, dipole correction) then relaxed it for up to 12 steps, towards 0.12 eV/Å. Atoms tagged 0 stayed where the potentials put them, and those tagged 2 moved as one body. The undoped stacks' and crystalline oxides' values were calculated beforehand in our DFT code, with the same PAW files. A threshold shift is the vacuum step of a blank, which is the same stack with a layer of HfO₂, less this stack's. The learned potential is poor for open 4f shells, so it melted Y in place of Dy, and only the DFT relaxation tells the two apart. There Dy is trivalent, with its 4f electrons held in the core, so their levels are left out of the gap. The blank's layer has as many cations as this one. What HSE06 adds to the blank is taken from a blank with eight. No cell was tested for whether bonds still join the silica to the hafnia.", "check_against_measurements": "At this dose the method failed its check. With La, Al and Y, mean shifts from the blank were 0.165 V off, where predicting no shift gives 0.166, though the three came out in the measured order. From the stack with no layer, which wasn't the check's zero, they were 0.05 V off. The measured values were interpolated or scaled from other doses, and the other elements and quantities are unchecked at this one. Measured with Dy alone, in other stacks: about −0.25 V from a 1 nm cap, of which an unknown share reached the interface (Van Elshocht et al., Journal of Vacuum Science and Technology B 27, 209, 2009). Measured with La alone, in other stacks: −55 mV for each 10¹⁴/cm² (Suarez-Segovia et al., IEEE Electron Device Letters), and −0.35 V from a cap of unknown dose (Sato et al., VLSI Symposium 2008).", "limits": "There is no silicon channel, gate metal or fixed charge, and the layer was put at the interface by hand. The potentials have no explicit long-range electrostatics. PET-MAD's energies favour large dipoles more than r²SCAN's do, so it probably exaggerates differences between layers. The slab's free faces can set its gap. The melt's height is fixed by an assumed volume for each oxide, which the added thickness mostly repeats.", "note": "This is one small glass. Its step scatters from glass to glass by 0.6 to 1.2 V, depending on the layer, so only the mean of many is a prediction. A state's shares are as our DFT code divides it among the atoms, and another division would give other shares.", "caution": "Some of these results are doubtful; see the notes after them.", "zero_of_the_shifts": "The blank only adds HfO₂ to HfO₂, which should shift nothing, yet its vacuum step lies 0.21 ± 0.05 V from that of the stack with no layer, for an unknown cause. So the zero of these shifts is unsure by about that much, and those from the blank were mostly more negative than the measured ones.", "threshold_shift_of_all_cells_V": {"mean": -0.312, "standard_error": 0.072, "cells": 128, "mean_from_the_stack_with_no_layer": -0.099}, "r2SCAN": {"vacuum_step_hafnia_less_silica_eV": -0.762, "slab_gap_eV": 3.972, "highest_filled_state_shares": {"O": 0.95, "Si": 0.0, "Hf": 0.04, "Dy": 0.0, "La": 0.0}, "lowest_empty_state_shares": {"O": 0.38, "Si": 0.02, "Hf": 0.18, "Dy": 0.07, "La": 0.34}, "threshold_shift_V": -0.609, "largest_force_left_eV_per_angstrom": 0.093, "dopants": {"Dy": {"effective_coordination_number": 5.4, "oxygen_bond_angstrom": 2.269, "share_of_its_oxygens_on_Si": 0.42, "share_of_its_oxygens_on_Hf": 0.75}, "La": {"effective_coordination_number": 5.74, "oxygen_bond_angstrom": 2.495, "share_of_its_oxygens_on_Si": 0.29, "share_of_its_oxygens_on_Hf": 0.79}}, "Si_O_Si_bridges": 44, "oxygens_on_one_Si": 8, "O_O_bonds": 0}, "structure_from_the_learned_potentials": {"cell_angstrom": [10.5, 10.5, 28.0], "elements": "O O O O O O O O O Si O O Si Si O Si Si Si O O O O O O O Si O O O O O Si O O O O O O O O O O Si Si Si O Si O O O Si O O O Si Si O O Si Si Si O Si O Si Si O O Si O Si Si O Hf O O O O O O O Hf Hf O O O Hf Hf O Hf O O O Hf Hf O Hf O O O Hf O O O O O O Hf O O O O Hf O O Hf O Hf Hf O O O O Hf O Hf O O O O O Hf O Hf Hf O Hf Hf O Hf O Hf O O O O Dy O Dy O O La O La", "tags": "1001000100101011101011011101100011011110001100100000001011101111101100002221211212211121211222111111121212112122211111221221121112222212212221221111111111", "positions_angstrom": [[4.322, 2.996, 9.032], [7.977, 2.748, 6.964], [0.426, 9.484, 7.546], [6.598, 2.263, 19.025], [2.584, 2.646, 5.836], [4.185, 0.449, 6.298], [9.515, 9.741, 5.36], [1.63, 5.608, 10.02], [2.039, 4.202, 7.863], [7.746, 1.691, 8.16], [0.729, 7.698, 11.242], [6.371, 1.012, 7.703], [3.212, 1.764, 9.259], [0.568, 9.525, 5.92], [4.243, 7.277, 13.294], [5.09, 4.42, 9.42], [1.034, 6.126, 11.416], [9.56, 9.828, 8.334], [8.819, 1.147, 11.485], [1.297, 8.131, 5.422], [8.446, 6.174, 10.203], [4.086, 0.52, 9.738], [8.597, 4.931, 5.723], [7.416, 5.195, 12.442], [7.592, 2.38, 9.586], [4.363, 2.512, 13.953], [0.085, 3.268, 6.335], [0.33, 6.01, 16.264], [5.194, 4.521, 11.056], [8.351, 9.051, 7.579], [9.152, 0.88, 8.164], [5.559, 10.349, 6.956], [2.992, 2.71, 13.058], [10.139, 5.404, 11.988], [2.138, 6.81, 7.598], [8.791, 0.247, 16.58], [9.614, 9.286, 9.902], [6.761, 2.602, 11.97], [0.675, 1.792, 12.626], [9.245, 4.48, 8.306], [2.243, 1.184, 7.989], [7.773, 6.522, 7.674], [8.627, 6.07, 11.787], [2.884, 6.678, 13.777], [9.147, 3.828, 6.798], [1.614, 5.299, 5.54], [2.238, 1.545, 12.098], [8.038, 7.598, 5.337], [1.598, 0.23, 5.587], [6.657, 4.666, 8.933], [1.607, 3.85, 6.344], [4.051, 5.562, 8.856], [10.165, 6.702, 6.703], [6.602, 9.758, 5.816], [7.365, 1.525, 10.927], [1.216, 6.734, 6.263], [6.534, 0.204, 10.477], [2.934, 5.587, 15.036], [5.221, 9.872, 9.765], [2.69, 1.112, 6.42], [6.182, 4.089, 12.261], [2.05, 5.733, 12.648], [9.918, 8.649, 11.381], [1.769, 7.827, 14.111], [9.815, 0.855, 12.712], [8.066, 5.465, 8.854], [2.263, 2.094, 10.551], [10.22, 9.786, 12.495], [8.619, 6.443, 6.301], [5.19, 9.317, 8.188], [2.451, 5.576, 8.611], [8.099, 9.102, 5.967], [5.554, 3.94, 20.846], [4.084, 7.44, 22.233], [2.788, 2.193, 22.608], [9.292, 1.327, 18.628], [5.231, 9.19, 22.659], [4.457, 6.523, 17.838], [2.354, 7.705, 16.956], [8.084, 3.941, 20.656], [1.69, 3.712, 16.785], [6.67, 5.69, 21.137], [1.42, 2.193, 21.133], [6.626, 9.15, 19.099], [6.721, 5.741, 19.016], [3.864, 2.264, 15.498], [1.421, 9.192, 21.131], [8.876, 5.412, 16.34], [10.482, 2.19, 22.66], [6.037, 4.02, 18.182], [8.778, 7.673, 12.139], [2.789, 9.195, 22.606], [2.788, 5.696, 22.607], [4.084, 0.44, 22.236], [2.961, 5.55, 17.108], [1.443, 2.181, 18.871], [0.434, 3.874, 18.435], [9.47, 3.595, 17.231], [4.087, 3.79, 17.752], [9.308, 8.808, 18.508], [0.027, 10.498, 17.913], [2.834, 7.442, 20.649], [0.022, 8.855, 16.344], [5.229, 5.689, 22.658], [9.146, 1.118, 14.127], [8.038, 5.693, 22.612], [9.354, 6.116, 18.36], [2.917, 1.974, 17.319], [0.304, 3.942, 20.846], [1.362, 9.132, 18.895], [0.305, 7.442, 20.846], [10.482, 9.192, 22.659], [9.335, 7.441, 22.239], [3.797, 9.579, 15.143], [6.572, 1.639, 16.613], [0.39, 7.439, 17.887], [1.508, 0.583, 16.557], [5.295, 0.308, 15.714], [4.083, 3.939, 22.236], [8.084, 0.442, 20.654], [4.156, 0.417, 17.543], [8.04, 2.194, 22.613], [8.086, 7.44, 20.654], [1.926, 9.099, 15.572], [7.079, 4.356, 16.565], [6.671, 2.192, 21.138], [6.557, 9.569, 16.82], [5.187, 1.137, 13.758], [7.964, 7.287, 16.401], [2.834, 0.442, 20.65], [5.556, 0.442, 20.846], [9.337, 0.44, 22.237], [0.305, 0.442, 20.842], [1.419, 5.693, 21.132], [8.029, 9.17, 15.565], [5.231, 2.191, 22.663], [6.672, 9.191, 21.136], [7.458, 0.55, 18.301], [5.558, 7.441, 20.845], [9.334, 3.941, 22.24], [8.04, 9.194, 22.611], [7.769, 7.477, 18.567], [2.831, 3.942, 20.652], [10.481, 5.692, 22.661], [9.265, 4.292, 14.703], [5.319, 3.824, 13.637], [4.64, 9.367, 12.863], [4.946, 8.75, 10.833], [8.326, 2.404, 15.654], [6.61, 9.589, 14.314], [2.827, 0.122, 12.43], [4.003, 8.603, 18.626], [1.507, 5.672, 18.743], [0.989, 4.155, 14.418]]}, "structure_after_r2SCAN": {"cell_angstrom": [10.5, 10.5, 28.0], "elements": "O O O O O O O O O Si O O Si Si O Si Si Si O O O O O O O Si O O O O O Si O O O O O O O O O O Si Si Si O Si O O O Si O O O Si Si O O Si Si Si O Si O Si Si O O Si O Si Si O Hf O O O O O O O Hf Hf O O O Hf Hf O Hf O O O Hf Hf O Hf O O O Hf O O O O O O Hf O O O O Hf O O Hf O Hf Hf O O O O Hf O Hf O O O O O Hf O Hf Hf O Hf Hf O Hf O Hf O O O O Dy O Dy O O La O La", "tags": "1001000100101011101011011101100011011110001100100000001011101111101100002221211212211121211222111111121212112122211111221221121112222212212221221111111111", "positions_angstrom": [[4.295, 2.992, 9.041], [7.977, 2.748, 6.964], [0.426, 9.484, 7.546], [6.476, 2.415, 18.798], [2.584, 2.646, 5.836], [4.185, 0.449, 6.298], [9.515, 9.741, 5.36], [1.627, 5.574, 10.0], [2.039, 4.202, 7.863], [7.746, 1.691, 8.16], [0.759, 7.722, 11.132], [6.371, 1.012, 7.703], [3.18, 1.763, 9.27], [0.568, 9.525, 5.92], [4.376, 7.358, 13.303], [5.083, 4.416, 9.402], [1.081, 6.17, 11.376], [9.56, 9.828, 8.334], [8.801, 1.122, 11.439], [1.297, 8.131, 5.422], [8.512, 6.177, 10.179], [4.055, 0.521, 9.736], [8.597, 4.931, 5.723], [7.4, 5.275, 12.37], [7.563, 2.381, 9.581], [4.28, 2.661, 13.844], [0.085, 3.268, 6.335], [0.165, 6.268, 15.899], [5.182, 4.52, 11.025], [8.351, 9.051, 7.579], [9.152, 0.88, 8.164], [5.559, 10.349, 6.956], [2.921, 2.84, 12.938], [10.197, 5.454, 11.977], [2.138, 6.81, 7.598], [8.852, 0.711, 16.505], [9.591, 9.295, 9.884], [6.841, 2.679, 11.993], [0.59, 1.808, 12.651], [9.245, 4.48, 8.306], [2.243, 1.184, 7.989], [7.773, 6.522, 7.674], [8.668, 6.094, 11.767], [2.965, 6.823, 13.7], [9.147, 3.828, 6.798], [1.614, 5.299, 5.54], [2.161, 1.596, 12.115], [8.038, 7.598, 5.337], [1.598, 0.23, 5.587], [6.657, 4.666, 8.933], [1.607, 3.85, 6.344], [4.051, 5.562, 8.856], [10.165, 6.702, 6.703], [6.602, 9.758, 5.816], [7.339, 1.549, 10.936], [1.216, 6.734, 6.263], [6.466, 0.244, 10.525], [2.901, 5.787, 14.989], [5.187, 9.877, 9.77], [2.69, 1.112, 6.42], [6.19, 4.157, 12.224], [2.139, 5.857, 12.577], [9.951, 8.651, 11.334], [1.886, 8.03, 13.894], [9.784, 0.809, 12.663], [8.066, 5.465, 8.854], [2.19, 2.054, 10.537], [10.294, 9.786, 12.429], [8.619, 6.443, 6.301], [5.19, 9.317, 8.188], [2.451, 5.576, 8.611], [8.099, 9.102, 5.967], [5.331, 4.097, 20.579], [3.861, 7.597, 21.966], [2.565, 2.35, 22.342], [9.277, 1.771, 18.573], [5.008, 9.347, 22.392], [4.295, 6.891, 17.682], [2.132, 7.93, 16.746], [7.86, 4.098, 20.389], [1.594, 3.919, 16.657], [6.447, 5.847, 20.87], [1.197, 2.35, 20.867], [6.377, 9.312, 18.844], [6.563, 5.909, 18.72], [3.771, 2.481, 15.371], [1.198, 9.349, 20.864], [8.709, 5.709, 15.988], [10.259, 2.347, 22.393], [6.011, 4.156, 17.879], [8.823, 7.692, 12.112], [2.566, 9.352, 22.339], [2.564, 5.853, 22.34], [3.861, 0.597, 21.969], [2.86, 5.802, 17.042], [1.296, 2.267, 18.622], [0.223, 3.98, 18.203], [9.377, 3.843, 16.858], [4.036, 4.069, 17.573], [9.081, 9.14, 18.213], [0.022, 10.906, 17.804], [2.611, 7.599, 20.382], [-0.102, 9.159, 16.032], [5.006, 5.846, 22.392], [9.018, 0.895, 14.062], [7.815, 5.85, 22.346], [9.152, 6.389, 18.01], [2.889, 2.216, 17.172], [0.081, 4.1, 20.58], [1.158, 9.346, 18.67], [0.082, 7.599, 20.579], [10.259, 9.349, 22.392], [9.112, 7.598, 21.972], [3.814, 9.693, 15.226], [6.49, 2.0, 16.389], [0.174, 7.727, 17.57], [1.516, 0.797, 16.394], [5.308, 0.512, 15.615], [3.86, 4.096, 21.97], [7.861, 0.599, 20.387], [4.178, 0.727, 17.448], [7.817, 2.35, 22.347], [7.862, 7.598, 20.388], [1.862, 9.343, 15.329], [6.988, 4.622, 16.251], [6.448, 2.349, 20.872], [6.729, 9.957, 16.654], [5.094, 1.283, 13.654], [7.917, 7.624, 16.068], [2.611, 0.599, 20.383], [5.333, 0.599, 20.58], [9.114, 0.597, 21.97], [0.082, 0.599, 20.576], [1.196, 5.85, 20.866], [8.187, 9.59, 15.352], [5.008, 2.348, 22.396], [6.449, 9.348, 20.869], [7.496, 0.783, 18.178], [5.335, 7.598, 20.579], [9.111, 4.098, 21.973], [7.816, 9.351, 22.345], [7.552, 7.718, 18.246], [2.608, 4.099, 20.385], [10.258, 5.849, 22.394], [9.134, 4.499, 14.395], [5.287, 3.937, 13.569], [4.674, 9.464, 12.867], [4.888, 8.766, 10.837], [8.229, 2.642, 15.368], [6.597, 9.813, 14.19], [2.755, 0.193, 12.544], [3.798, 8.938, 18.429], [1.249, 5.843, 18.504], [0.897, 4.446, 14.365]]}, "notes_on_the_results": {"known_limit": "Where our DFT code holds a lanthanide's 4f shell in the core, it uses pslibrary's PAW files with an added f projector. That projector was set by agreement with VASP, so a repeat in VASP isn't wholly independent. "}, "run_times": ["melt and quench of 2 cells with the learned potential PET-MAD, 64 runs (154 atoms): 1,974 to 5,751 s each on 4 vCPUs (AMD EPYC, Intel Xeon).", "r²SCAN relaxation in our DFT code, 128 runs (154 atoms): 101 to 719 s each on 16 vCPUs (AMD EPYC, Intel Xeon).", "HSE06 single point in our DFT code, 4 runs (154 atoms): 476 to 935 s each on 16 vCPUs (AMD EPYC, Intel Xeon)."]}